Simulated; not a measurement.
{"formula": "P2O5", "space_group": "Fdd2", "property": "Raman spectrum", "method": {"name": "harmonic modes at Γ, from force constants, Born charges and Raman tensors by perturbation theory in r²SCAN, with Placzek's formula for a powder's areas at 532 nm and 300 K, off resonance", "program": "The DFT code, with our own scripts for the modes, their symmetries and their areas", "known_error": "In our tests on 40 insulators, half of 110 measured Raman lines were met within 1.4%, and nine in ten within 7%; the line of largest area was the one that is measured strongest in 8 of 10 crystals (whose spectra we took from memory), and no efficiency was set against a measured one."}, "notes": ["Strongest means of largest area. Widths aren't calculated, and a narrow line may stand taller.", "Only a few kinds of bond are examined in naming a mode's motion, so it may also stretch others.", "The remaining notes are on the crystal's structure and ground state.", "A real form can lie above another if it is made at high pressure or temperature. DFT can also misrank two forms, as r²SCAN puts rutile above anatase, and hcp Co above bcc.", "The gap in r²SCAN is typically 20 to 30% too narrow, by our tests."], "structure": {"cell": {"a": 8.137, "b": 16.367, "c": 5.32}, "sites": [["P", "16b", 0.0802, 0.0753, 0], ["O", "8a", 0, 0, 0.1431], ["O", "16b", 0.0709, 0.3637, 0.4746], ["O", "16b", 0.0842, 0.3062, 0.0188]], "relaxed_in": "r²SCAN", "starting_structure": "a measured one from the Crystallography Open Database"}, "values": {"lines_allowed_by_symmetry": 39, "strongest_line_cm-1": 693, "strongest_line_percent_of_area": 37, "strongest_line_efficiency_1e-9_per_cm_per_sr": 60, "total_efficiency_1e-9_per_cm_per_sr": 160, "lines": [{"frequency_cm-1": 86, "symmetry": "B1", "area_percent_of_strongest": 3, "kinetic_energy_and_motion": "O 66%, P 34%"}, {"frequency_cm-1": 129, "symmetry": "A1", "area_percent_of_strongest": 23, "kinetic_energy_and_motion": "O 68%, P 32%"}, {"frequency_cm-1": 131, "symmetry": "B1", "area_percent_of_strongest": 8, "kinetic_energy_and_motion": "O 97%"}, {"frequency_cm-1": 136, "symmetry": "B2", "area_percent_of_strongest": "<1", "kinetic_energy_and_motion": "O 93%"}, {"frequency_cm-1": 145, "symmetry": "A2", "area_percent_of_strongest": 5, "kinetic_energy_and_motion": "O 91%"}, {"frequency_cm-1": 152, "symmetry": "A2", "area_percent_of_strongest": 3, "kinetic_energy_and_motion": "O 81%, P 19%"}, {"frequency_cm-1": 158, "symmetry": "A1", "area_percent_of_strongest": 7, "kinetic_energy_and_motion": "O 90%"}, {"frequency_cm-1": 208, "symmetry": "B2", "area_percent_of_strongest": 10, "kinetic_energy_and_motion": "O 88%"}, {"frequency_cm-1": 232, "symmetry": "A1", "area_percent_of_strongest": 11, "kinetic_energy_and_motion": "O 97%"}, {"frequency_cm-1": 239, "symmetry": "B1", "area_percent_of_strongest": "<1", "kinetic_energy_and_motion": "O 85%"}, {"frequency_cm-1": 286, "symmetry": "A2", "area_percent_of_strongest": 3, "kinetic_energy_and_motion": "O 55%, P 45%"}, {"frequency_cm-1": 318, "symmetry": "B1", "area_percent_of_strongest": 13, "kinetic_energy_and_motion": "O 81%, P 19%"}, {"frequency_cm-1": 345, "symmetry": "B2", "area_percent_of_strongest": 9, "kinetic_energy_and_motion": "O 60%, P 40%"}, {"frequency_cm-1": 356, "symmetry": "A2", "area_percent_of_strongest": "<1", "kinetic_energy_and_motion": "O 90%"}, {"frequency_cm-1": 399, "symmetry": "A1", "area_percent_of_strongest": 10, "kinetic_energy_and_motion": "O 58%, P 42%"}, {"frequency_cm-1": 439, "symmetry": "B2", "area_percent_of_strongest": "<1", "kinetic_energy_and_motion": "O 70%, P 30%"}, {"frequency_cm-1": 445, "symmetry": "B2", "area_percent_of_strongest": "<1", "kinetic_energy_and_motion": "O 87%"}, {"frequency_cm-1": 457, "symmetry": "B1", "area_percent_of_strongest": "<1", "kinetic_energy_and_motion": "O 68%, P 32%"}, {"frequency_cm-1": 479, "symmetry": "A2", "area_percent_of_strongest": 5, "kinetic_energy_and_motion": "O 91%"}, {"frequency_cm-1": 497, "symmetry": "B2", "area_percent_of_strongest": "<1", "kinetic_energy_and_motion": "O 86%"}, {"frequency_cm-1": 520, "symmetry": "A1", "area_percent_of_strongest": "<1", "kinetic_energy_and_motion": "O 85%"}, {"frequency_cm-1": 528, "symmetry": "B1", "area_percent_of_strongest": "<1", "kinetic_energy_and_motion": "O 53%, P 47%"}, {"frequency_cm-1": 581, "symmetry": "A2", "area_percent_of_strongest": "<1", "kinetic_energy_and_motion": "O 77%, P 23%"}, {"frequency_cm-1": 669, "symmetry": "B1", "area_percent_of_strongest": 2, "kinetic_energy_and_motion": "O 71%, P 29%"}, {"frequency_cm-1": 693, "symmetry": "A1", "area_percent_of_strongest": 100, "kinetic_energy_and_motion": "O 76%, P 24%"}, {"frequency_cm-1": 760, "symmetry": "A2", "area_percent_of_strongest": "<1", "kinetic_energy_and_motion": "P 58%, O 42%; stretches P–O"}, {"frequency_cm-1": 793, "symmetry": "B2", "area_percent_of_strongest": "<1", "kinetic_energy_and_motion": "P 79%, O 21%; stretches P–O"}, {"frequency_cm-1": 815, "symmetry": "A2", "area_percent_of_strongest": 4, "kinetic_energy_and_motion": "P 71%, O 29%; stretches P–O"}, {"frequency_cm-1": 817, "symmetry": "A1", "area_percent_of_strongest": 12, "kinetic_energy_and_motion": "P 73%, O 27%; stretches P–O"}, {"frequency_cm-1": 904, "symmetry": "B2", "area_percent_of_strongest": 1, "kinetic_energy_and_motion": "O 79%, P 21%; stretches P–O"}, {"frequency_cm-1": 943, "symmetry": "B1", "area_percent_of_strongest": "<1", "kinetic_energy_and_motion": "O 84%, P 16%; stretches P–O"}, {"frequency_cm-1": 946, "symmetry": "A1", "area_percent_of_strongest": 2, "kinetic_energy_and_motion": "O 82%, P 18%; stretches P–O"}, {"frequency_cm-1": 1071, "symmetry": "B1", "area_percent_of_strongest": "<1", "kinetic_energy_and_motion": "O 77%, P 23%; stretches P–O"}, {"frequency_cm-1": 1117, "symmetry": "B2", "area_percent_of_strongest": "<1", "kinetic_energy_and_motion": "O 100%; stretches P–O"}, {"frequency_cm-1": 1164, "symmetry": "A2", "area_percent_of_strongest": 1, "kinetic_energy_and_motion": "O 84%, P 16%; stretches P–O"}, {"frequency_cm-1": 1340, "symmetry": "B2", "area_percent_of_strongest": 3, "kinetic_energy_and_motion": "O 60%, P 40%; stretches P–O"}, {"frequency_cm-1": 1348, "symmetry": "B1", "area_percent_of_strongest": 12, "kinetic_energy_and_motion": "O 61%, P 39%; stretches P–O"}, {"frequency_cm-1": 1352, "symmetry": "A2", "area_percent_of_strongest": "<1", "kinetic_energy_and_motion": "O 59%, P 41%; stretches P–O"}, {"frequency_cm-1": 1362, "symmetry": "A1", "area_percent_of_strongest": 14, "kinetic_energy_and_motion": "O 60%, P 40%; stretches P–O"}], "optical_modes_by_where_symmetry_allows_them": {"Raman": "10A2", "Raman and infrared": "9A1 + 10B1 + 10B2"}, "mean_electronic_permittivity": 2.43}, "ground_state": {"method": "r²SCAN", "program": "dft", "energy_above_hull_meV_per_atom": 7, "magnetic_order": "none"}, "notes_on_the_results": {"notes": ["In the vibration at 693 cm⁻¹, with the largest move of an atom taken as 0.1 Å, the first-order changes of length include +0.02 to +0.07 Å for P–O (1.45 to 1.59 Å long, and changing most at 1.57).", "For the three strongest lines, the sites with at least 15% of the kinetic energy are: O2 (41%), P (24%), O3 (19%) and O1 (17%) in the A1 line at 693 cm⁻¹; O2 (55%) and P (32%) in the A1 line at 129 cm⁻¹; O3 (59%) and P (40%) in the A1 line at 1362 cm⁻¹. An element's sites are numbered in the structure's order.", "Polar modes are given at their transverse frequencies, with only the Raman area that is scattered within about 15 cm⁻¹ of those. Their longitudinal and oblique waves scatter at other frequencies, up to 1410 cm⁻¹, and are left out of the lines, the total and the shares.", "A separate calculation of its harmonic spectrum, by frozen waves, found no imaginary mode at its own wavevectors.", "The remaining notes are on the crystal's structure and ground state.", "The crystal lies 7 meV per atom above another structure of this formula, a measured one (COD 2003536) in space group Pnma, whose strongest bonds, judged by their lengths, form layers."]}, "run_times": {"this_property": ["r²SCAN DFPT Γ-point phonons, permittivity and Born charges with their ground state (14 atoms, 48 k-points, further k-points of its own for the field's response): 18 s on 16 vCPUs (AMD EPYC).", "r²SCAN DFPT Raman tensors and χ⁽²⁾ with their ground state (14 atoms, 4×4×4 k-mesh, further k-points of its own for the field's response): 18 s on 16 vCPUs (AMD EPYC).", "Together these used 9.6 vCPU-minutes."]}}